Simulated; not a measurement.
{"material": "amorphous Si₀.₆Ga₀.₄O₁.₈ on 4H-SiC", "family": "amorphous insulators on GaN and silicon carbide", "design": {"channel": "4H-SiC", "host": "Si", "guest": "Ga", "share": 0.4, "nitrogen": 0}, "what": "one cell of amorphous Si₀.₆Ga₀.₄O₁.₈", "formula": "Ga16O72Si24", "method": "Quenched from the melt with the learned potential PET-MAD, which also gave the vibrations, and relaxed with its cell in r²SCAN (our DFT code). The gap with vibrations is from one snapshot, so its difference from the gap at rest is noisy. A gap is at Γ. It passes over one filled level for every 20 anions, and up to as many empty ones that are spread over fewer than ten atoms. The optical permittivity is from r²SCAN in VASP.", "check_against_measurements": {"summary": "Barriers for holes were compared with 18 photoemission values from three groups, mostly of simple oxides on GaN. A change of insulator within one group's values was 0.63 eV off, against 1.03 eV for predicting no change, but among the metal oxides alone it was hardly better than predicting no change. Barriers for electrons failed the same check (1.6 eV off, no better than no change), and oxynitrides, the interface's own dipole and the other properties are unchecked.", "properties": {"barrier for holes": {"bar": "missed, with an error in a change of 0.63 eV, where 0.5 was allowed and predicting no change gives 1.03", "least_change_taken_as_resolved": "0.65 eV"}}, "failed": {"barrier for electrons": "an error in a change of 1.63 eV, against a bar of 0.50 and 1.60 for predicting no change"}}, "known_limit": "Against 12 measured cases on GaN and SiC, ten of this method's conduction edges were within about 0.8 eV, as often high as low. MgO's was about 3 eV too low, and that of an oxide of Al and Ti 1.5 eV too high. So a change in the barrier for electrons between insulators was no better than predicting none.", "caveats": ["By our own rule, a cell is partly crystallised if its cations' strongest Bragg peak is over half a perfect crystal's. Glassy ones have 0.15 to 0.4 of it, and some lie between.", "The hybrid's gaps of these glasses can miss those of real films by about 2 eV either way. Silica's is 9.9 eV against a measured 8.9 (Afanas'ev and Stesmans, 2000), and MgO's barriers on GaN are 2.3 eV for holes and 0.1 for electrons, against a measured 1.2 and 2.8 (Supardan and colleagues, 2019)."], "quench_ps": 13.8, "partly_crystallised": false, "density_g_cm3": 3.043, "optical_permittivity_zz": 2.415, "gap_ev": {"r2scan": 3.941, "hse06": 5.148, "dielectric_dependent_pbe0": 7.648, "dielectric_dependent_pbe0_with_vibrations": 7.222}, "cations": {"Ga": {"anions_around": 4.188, "median_bond_angstrom": 1.869}, "Si": {"anions_around": 4.0, "median_bond_angstrom": 1.621}}, "largest_force_left_ev_angstrom": 0.044, "structure_from_learned_potential": {"lattice_angstrom": [[11.703, 0.0, 0.0], [0.0, 11.703, 0.0], [0.0, 0.0, 11.703]], "sites_fractional": [["O", 0.4839, 0.0809, 0.4086], ["O", 0.2065, 0.3232, 0.3452], ["O", 0.8574, 0.8518, 0.2649], ["O", 0.3078, 0.4391, 0.5121], ["Si", 0.4047, 0.0074, 0.3197], ["Si", 0.7569, 0.0157, 0.5424], ["Ga", 0.3224, 0.5821, 0.5631], ["Si", 0.3222, 0.3895, 0.3848], ["O", 0.7666, 0.6761, 0.152], ["O", 0.8554, 0.1121, 0.5152], ["O", 0.0755, 0.1616, 0.2343], ["Si", 0.1812, 0.2748, 0.8622], ["O", 0.5192, 0.247, 0.5609], ["O", 0.7926, 0.7118, 0.8126], ["O", 0.1366, 0.7434, 0.3644], ["Si", 0.024, 0.3588, 0.6624], ["Ga", 0.6928, 0.5756, 0.392], ["O", 0.0751, 0.3701, 0.1682], ["O", 0.8434, 0.6423, 0.3643], ["Ga", 0.7505, 0.6272, 0.6929], ["O", 0.1216, 0.3439, 0.756], ["Ga", 0.9269, 0.1253, 0.2187], ["O", 0.2539, 0.168, 0.8171], ["Si", 0.6148, 0.4928, 0.8941], ["O", 0.3214, 0.8312, 0.9487], ["O", 0.4967, 0.6507, 0.1916], ["Si", 0.8652, 0.7141, 0.2484], ["O", 0.6055, 0.6478, 0.6533], ["O", 0.5382, 0.6007, 0.8635], ["O", 0.4325, 0.1949, 0.9834], ["O", 0.2624, 0.367, 0.9233], ["O", 0.9934, 0.4604, 0.3536], ["O", 0.0177, 0.255, 0.5726], ["Ga", 0.0829, 0.0746, 0.9973], ["O", 0.9118, 0.5067, 0.912], ["O", 0.0226, 0.7016, 0.7818], ["O", 0.0985, 0.9189, 0.9418], ["O", 0.7968, 0.3028, 0.9108], ["O", 0.036, 0.4776, 0.5895], ["Si", 0.1582, 0.2739, 0.2246], ["Si", 0.5079, 0.1154, 0.8963], ["Si", 0.8413, 0.415, 0.8414], ["O", 0.6413, 0.1353, 0.9214], ["Si", 0.215, 0.7602, 0.4758], ["O", 0.6597, 0.4757, 0.2677], ["O", 0.4148, 0.8713, 0.3313], ["O", 0.6875, 0.5274, 0.0106], ["O", 0.7323, 0.9403, 0.4325], ["Si", 0.8908, 0.9967, 0.7437], ["O", 0.6812, 0.2398, 0.7285], ["Si", 0.2181, 0.8948, 0.0108], ["Ga", 0.1555, 0.705, 0.2198], ["Si", 0.5009, 0.662, 0.7439], ["O", 0.8095, 0.9403, 0.6466], ["O", 0.2388, 0.0304, 0.0436], ["O", 0.1591, 0.8318, 0.1209], ["O", 0.2703, 0.1075, 0.5625], ["Si", 0.3819, 0.5587, 0.1828], ["Ga", 0.9978, 0.8528, 0.0777], ["O", 0.2091, 0.8925, 0.5152], ["Si", 0.5181, 0.2142, 0.4236], ["Si", 0.9162, 0.7601, 0.8451], ["O", 0.3865, 0.6027, 0.6993], ["Ga", 0.0313, 0.6295, 0.6488], ["O", 0.8347, 0.0997, 0.8166], ["O", 0.992, 0.7114, 0.186], ["O", 0.3397, 0.7022, 0.4665], ["Si", 0.5826, 0.1753, 0.6572], ["O", 0.4751, 0.9836, 0.913], ["O", 0.637, 0.8814, 0.2396], ["O", 0.2666, 0.626, 0.1505], ["Si", 0.4017, 0.8849, 0.8453], ["Ga", 0.3104, 0.0848, 0.7057], ["O", 0.4247, 0.2978, 0.3692], ["O", 0.5413, 0.3785, 0.9002], ["Ga", 0.9117, 0.5169, 0.4698], ["O", 0.0801, 0.2158, 0.9416], ["O", 0.8905, 0.4957, 0.1517], ["O", 0.766, 0.4479, 0.4581], ["Si", 0.9589, 0.4101, 0.2302], ["Ga", 0.7368, 0.3454, 0.3307], ["Si", 0.7487, 0.9376, 0.2936], ["Ga", 0.3462, 0.1302, 0.1033], ["Ga", 0.6317, 0.575, 0.1495], ["Ga", 0.5347, 0.7804, 0.3052], ["O", 0.9246, 0.7408, 0.9852], ["O", 0.9174, 0.8977, 0.8319], ["O", 0.0003, 0.0528, 0.6783], ["O", 0.8752, 0.6196, 0.5945], ["Ga", 0.4045, 0.3648, 0.9776], ["O", 0.2699, 0.0372, 0.3495], ["O", 0.4834, 0.1389, 0.7549], ["Si", 0.207, 0.0246, 0.4722], ["O", 0.9013, 0.3703, 0.7266], ["O", 0.4336, 0.4703, 0.0898], ["O", 0.5972, 0.6876, 0.41], ["O", 0.266, 0.2535, 0.1419], ["Ga", 0.8552, 0.5888, 0.0334], ["O", 0.6431, 0.2339, 0.3707], ["O", 0.436, 0.0511, 0.1932], ["O", 0.7929, 0.0624, 0.2529], ["O", 0.9703, 0.0143, 0.0947], ["Si", 0.7404, 0.1945, 0.8461], ["O", 0.3221, 0.9402, 0.75], ["O", 0.1626, 0.6735, 0.5775], ["Si", 0.9887, 0.1214, 0.5564], ["O", 0.3584, 0.4961, 0.3032], ["O", 0.7212, 0.4822, 0.7962], ["O", 0.4836, 0.7932, 0.7864], ["O", 0.0727, 0.0645, 0.4634], ["O", 0.64, 0.066, 0.5964], ["O", 0.8704, 0.2955, 0.2534]]}, "structure_after_r2scan": {"lattice_angstrom": [[11.599, -0.317, 0.572], [-0.317, 11.75, -0.456], [0.572, -0.456, 11.833]], "sites_fractional": [["O", 0.4918, 0.0724, 0.3993], ["O", 0.2004, 0.3293, 0.3743], ["O", 0.8709, 0.8423, 0.2405], ["O", 0.3429, 0.4658, 0.5052], ["Si", 0.4144, 0.0128, 0.3009], ["Si", 0.7709, 0.0029, 0.5571], ["Ga", 0.388, 0.6138, 0.513], ["Si", 0.3289, 0.3868, 0.391], ["O", 0.7719, 0.6496, 0.1485], ["O", 0.8682, 0.1055, 0.531], ["O", 0.0536, 0.172, 0.2831], ["Si", 0.1675, 0.2619, 0.8735], ["O", 0.5327, 0.2341, 0.5614], ["O", 0.7984, 0.723, 0.8202], ["O", 0.1244, 0.7553, 0.3548], ["Si", 0.0398, 0.3589, 0.6774], ["Ga", 0.6588, 0.5773, 0.3952], ["O", 0.087, 0.3651, 0.1904], ["O", 0.8098, 0.6607, 0.3691], ["Ga", 0.7679, 0.6315, 0.6997], ["O", 0.0963, 0.3111, 0.7807], ["Ga", 0.9125, 0.1314, 0.2396], ["O", 0.2331, 0.1455, 0.8282], ["Si", 0.5987, 0.4991, 0.8734], ["O", 0.3129, 0.8276, 0.9407], ["O", 0.4911, 0.6405, 0.1984], ["Si", 0.857, 0.7018, 0.2443], ["O", 0.6386, 0.6638, 0.6408], ["O", 0.528, 0.5971, 0.8293], ["O", 0.4171, 0.203, 0.9814], ["O", 0.2546, 0.3624, 0.9169], ["O", 0.9675, 0.4827, 0.3398], ["O", 0.0371, 0.256, 0.5779], ["Ga", 0.0917, 0.0758, 0.0081], ["O", 0.9101, 0.5261, 0.8994], ["O", 0.029, 0.7192, 0.7774], ["O", 0.0974, 0.9213, 0.9501], ["O", 0.7812, 0.3252, 0.902], ["O", 0.0971, 0.4771, 0.6394], ["Si", 0.1506, 0.2735, 0.2574], ["Si", 0.4981, 0.1231, 0.8908], ["Si", 0.8353, 0.4314, 0.8318], ["O", 0.6292, 0.1505, 0.9168], ["Si", 0.2097, 0.763, 0.4549], ["O", 0.6496, 0.4781, 0.2602], ["O", 0.417, 0.8775, 0.2846], ["O", 0.6562, 0.5323, 0.9908], ["O", 0.7728, 0.9107, 0.4497], ["Si", 0.8921, 0.0051, 0.7582], ["O", 0.692, 0.2278, 0.7189], ["Si", 0.21, 0.8918, 0.0137], ["Ga", 0.1422, 0.7011, 0.211], ["Si", 0.5194, 0.6791, 0.7257], ["O", 0.8054, 0.9451, 0.6684], ["O", 0.2375, 0.0256, 0.0598], ["O", 0.1377, 0.8239, 0.1172], ["O", 0.2822, 0.1034, 0.5716], ["Si", 0.3735, 0.5482, 0.182], ["Ga", 0.9805, 0.8718, 0.0902], ["O", 0.2283, 0.8946, 0.5022], ["Si", 0.5176, 0.2087, 0.4245], ["Si", 0.9221, 0.7751, 0.8524], ["O", 0.4081, 0.6538, 0.6583], ["Ga", 0.0561, 0.6227, 0.6534], ["O", 0.8361, 0.1142, 0.8305], ["O", 0.9834, 0.6652, 0.1828], ["O", 0.3374, 0.7107, 0.4137], ["Si", 0.5889, 0.1652, 0.6513], ["O", 0.4611, 0.9939, 0.914], ["O", 0.6482, 0.8333, 0.2871], ["O", 0.2608, 0.6142, 0.1632], ["Si", 0.4036, 0.885, 0.8413], ["Ga", 0.3059, 0.068, 0.7097], ["O", 0.4183, 0.2842, 0.3866], ["O", 0.5266, 0.3795, 0.8664], ["Ga", 0.8797, 0.5459, 0.4541], ["O", 0.0735, 0.2153, 0.974], ["O", 0.9035, 0.4591, 0.1203], ["O", 0.7366, 0.4629, 0.4513], ["Si", 0.9582, 0.4057, 0.2206], ["Ga", 0.7239, 0.3576, 0.3177], ["Si", 0.757, 0.9156, 0.315], ["Ga", 0.348, 0.1328, 0.1122], ["Ga", 0.6244, 0.5629, 0.1388], ["Ga", 0.4975, 0.7627, 0.3205], ["O", 0.9272, 0.7543, 0.9916], ["O", 0.9188, 0.9136, 0.8437], ["O", 0.0052, 0.0587, 0.685], ["O", 0.8985, 0.6061, 0.5964], ["Ga", 0.3947, 0.3625, 0.963], ["O", 0.2809, 0.0451, 0.3464], ["O", 0.4817, 0.1361, 0.753], ["Si", 0.2208, 0.0254, 0.4731], ["O", 0.9034, 0.3804, 0.717], ["O", 0.4265, 0.4695, 0.0748], ["O", 0.537, 0.6603, 0.4282], ["O", 0.2596, 0.2442, 0.1683], ["Ga", 0.8975, 0.5877, 0.0433], ["O", 0.6383, 0.2373, 0.3536], ["O", 0.4521, 0.0712, 0.1834], ["O", 0.7848, 0.044, 0.2801], ["O", 0.968, 0.029, 0.1116], ["Si", 0.7376, 0.2053, 0.8411], ["O", 0.3342, 0.9276, 0.7439], ["O", 0.1611, 0.6857, 0.5547], ["Si", 0.0012, 0.1221, 0.5666], ["O", 0.361, 0.4715, 0.289], ["O", 0.7228, 0.4918, 0.7828], ["O", 0.5068, 0.8049, 0.7931], ["O", 0.0865, 0.0552, 0.4732], ["O", 0.6418, 0.05, 0.5873], ["O", 0.8624, 0.2939, 0.2503]]}, "run_times": ["r²SCAN and HSE06 on the channel's crystal in our DFT code (8 atoms): 8 s on 16 vCPUs (Intel Xeon).", "melt, quench and vibrations of the glass with PET-MAD, 6 runs (112 atoms): 2,393 to 4,398 s each on 4 vCPUs (AMD EPYC).", "r²SCAN relaxation of the glass in our DFT code, 6 runs (112 atoms): 117 to 2,294 s each on 16 vCPUs (AMD EPYC, Intel Xeon).", "levels of the glass in our DFT code, once with HSE06 and twice with dielectric-dependent PBE0, 6 runs (112 atoms): 257 to 358 s each on 16 vCPUs (AMD EPYC).", "melt and quench of the insulator on the channel with PET-MAD, 10 runs (292 atoms): 528 to 5,545 s each on 16 vCPUs (AMD EPYC, Intel Xeon).", "r²SCAN relaxation of the stack in our DFT code, 10 runs (388 atoms): 215 to 471 s each on 16 vCPUs (Intel Xeon)."]}